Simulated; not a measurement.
{"formula": "Bi6MgO8(SO4)2", "space_group": "C2", "property": "point defect", "of": {"defect": "Pb on Bi's site", "site": ["Bi", "4c", 0.1535, 0.5054, 0.6457]}, "method": {"name": "HSE06 supercell at one k-point, with the atoms held where r²SCAN left them after a search in PBEsol, and corrected for its size", "program": "VASP 6.6.1, with our DFT code for the band gap and the permittivities, and pydefect 0.10.1 for the correction", "known_error": "Only two deep acceptors' levels were checked, which were 0.06 and 0.13 eV deeper than measured; it binds localised holes less deeply than our study in r²SCAN, by up to 2 eV in the widest gaps."}, "notes": ["Spin–orbit coupling is left out, and could move a level in the 6p shell of Pb by half an eV or more, though hardly one in its 6s shell.", "Only the nearest neighbours are listed, so longer bonds may be left out.", "In such a compound of Bi, HSE06's gap may be too wide as well as too narrow, and the levels' depths err with it.", "The remaining notes are on the crystal's structure and ground state.", "With spin–orbit coupling a gap in r²SCAN is usually too narrow, so it needn't be nearer the real one than the gap without."], "caution": "Some of these results are doubtful; see the notes after them.", "structure": {"cell": {"a": 15.557, "b": 5.543, "c": 11.347, "beta": 131.85}, "sites": [["Bi", "4c", 0.0221, 0, 0.6947], ["Bi", "4c", 0.1535, 0.5054, 0.6457], ["Bi", "4c", 0.1608, 0.5787, 0.9906], ["Mg", "2a", 0, 0.9898, 0], ["S", "4c", 0.142, 0.4674, 0.2733], ["O", "2b", 0, 0.2774, 0.5], ["O", "2b", 0, 0.7558, 0.5], ["O", "4c", 0.0696, 0.4965, 0.3145], ["O", "4c", 0.093, 0.9313, 0.9436], ["O", "4c", 0.1061, 0.2437, 0.1776], ["O", "4c", 0.1192, 0.6775, 0.1723], ["O", "4c", 0.1622, 0.7286, 0.8111], ["O", "4c", 0.1729, 0.2339, 0.8141], ["O", "4c", 0.2348, 0.9551, 0.5871]], "relaxed_in": "r²SCAN", "starting_structure": "a guess, made by putting other elements into another crystal's structure, and relaxing or resizing it with learned potentials"}, "values": {"host_band_gap_eV": 4.3, "stable_charges": [1, -1], "transition_levels": [{"charges": "+1/-1", "above_valence_band_eV": 0.85, "below_conduction_band_eV": 3.45}]}, "ground_state": {"method": "r²SCAN", "program": "our DFT code", "energy_above_hull_meV_per_atom": 0, "magnetic_order": "none"}, "notes_on_the_results": {"notes": ["Charges from +3 to −1 were calculated, in a supercell of 75 atoms whose images lie 11.3 Å apart. There, at one mean-value k-point, away from Γ, VASP relaxed 17 defect structures with PBEsol, and then, with r²SCAN, the best at each charge that the defect held. A relaxation stops, often at its first step in the second functional, once it is predicted to gain under 4 meV more in the first or 8 meV in the second, and that gain is counted. One that runs out of steps may have up to 50 meV left. The size correction (after Kumagai and Oba) uses a static permittivity of 13 to 28 by axis. Of three sites it is on the one that is lowest at a charge of −1, by 0.11 and 0.14 eV in PBEsol. Its other charges were started only there, and on another site its levels may differ.", "VASP then ran HSE06 on three of the defect's structures and on the perfect cell, with the atoms held. Those are the states that were stable in r²SCAN or might become so, and the hybrid hasn't tested any other charge. The valence-band top is the perfect cell's highest level, moved by r²SCAN's step from its k-point to the true top, and the gap of 4.3 eV is HSE06's by our DFT code. These values leave out spin–orbit coupling, which narrows the ground state's gap by 0.33 eV.", "As the Fermi level rises through the gap, the defect's charge goes from +1 to −1. (+1/−1) lies 0.85 eV above the valence-band top and 3.45 eV below the conduction-band bottom. It takes more than one electron at once (negative U), and there the charge 0 lies 0.10 eV higher.", "Counting from the valence-band top, the study from r²SCAN's energies, in the same gap, has (+1/0) unsettled at 0.57 eV; (0/−1) at 0.96 eV. That study's energy at a charge of 0 isn't plain r²SCAN's, whose self-interaction tends to spread a carrier. The trapped hole's energy is taken from its orbital, as calculated in the same structure without that carrier.", "At a charge of −1, it has 4 O at 2.36 to 2.47 Å, where Bi had 4 O at 2.18 to 2.29 Å. At a charge of +1, it has 4 O at 2.33 to 2.73 Å, where Bi had 4 O at 2.18 to 2.29 Å, and lies 0.5 Å off the site, and one O atom has moved 1.2 Å off its site, and two O have formed a bond of 1.49 Å.", "At a charge of +1, HSE06 leaves a force of 0.8 eV/Å, net of any in the perfect cell, on an atom, so that state might gain up to some tenths of an eV by relaxing. With self-interaction taken out, the study in r²SCAN traps a hole 0.96 eV from the valence-band top, at a charge of 0. Methods can differ by half an eV or more on such a carrier, even on one structure.", "The remaining notes are on the crystal's structure and ground state.", "Without spin–orbit coupling, a wide gap in r²SCAN of an oxide of Bi is typically within about 10% of the measured edge of absorption."]}, "run_times": {"this_property": ["Our DFT code, r²SCAN single point (25 atoms, 24 k-points): 19 s on 4 vCPUs (Intel Xeon).", "Our DFT code, HSE06 single point with band energies (25 atoms, 24 k-points, bands at 1 k-point): 2.5 min on 16 vCPUs (Intel Xeon).", "Our DFT code, r²SCAN single point with band energies (25 atoms, 72 k-points, bands at 4 k-points): 15 s on 16 vCPUs (Intel Xeon).", "Our DFT code, r²SCAN DFPT Γ-point phonons, permittivity and Born charges with their ground state (25 atoms, 24 k-points, further k-points of its own for the field's response): 2.3 min on 16 vCPUs (Intel Xeon).", "pydefect, finite-size charge corrections, 27 runs: 2 to 4 s each on 4 vCPUs (AMD EPYC), summing to 73 s.", "Its runs, timed or not, include those on the perfect crystal, and the semilocal search for the defect's structures."]}}